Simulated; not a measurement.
{"property": "capture of carriers at a defect's level", "host": "α-quartz SiO₂", "formula": "SiO2", "space_group": "P3_221", "defect": "C on a site of Si next to a vacancy of O", "symbol": "C_Si–v_O", "level": "(+1/0)", "method": "Every value is calculated by DFT, and not measured, in our plane-wave PAW DFT code. Each is under its method's name: the screened hybrid HSE06; DD-r²SCAN, which is r²SCAN with a share of 1/ε∞ = 0.417 of unscreened exact exchange; the middle-range hybrid HISS; or plain r²SCAN, whose gap is too narrow. The cell has 144 sites, on r²SCAN's lattice, with one mean-value k-point and smooth cutoffs centred on 510 eV (HSE06 and HISS) and 540 eV (DD-r²SCAN and r²SCAN). Each charge's start came from a search of many sites, shapes and spins in r²SCAN and HSE06, on an earlier build. HSE06 relaxed those starts. To find two states that a downhill path joins, one charge's structure is then given the other charge and relaxed. Each method relaxed both states at those spins, and followed each along the line through the minima, with closed shells kept unpolarised. Lower electronic states were searched for at both minima's structures, and not at the other points. The points take a looser SCF tolerance than the default, which moved a test's energy by under 0.2 meV. Where the carrier leaves its orbital on the defect, the difference of the two curves is extended as a straight line. Levels have Kumagai and Oba's correction (Phys. Rev. B 89, 195205), and count from that method's own band edges. The ions beyond the cell are added, as a second vibration that a point charge displaces, to the relaxation energies, Huang–Rhys factors, light, barriers and cross-sections. Cross-sections follow Alkauskas, Yan and Van de Walle (Phys. Rev. B 90, 075202), on each method's anharmonic curves. All take HSE06's electron–phonon coupling with the bands within 26 meV of the edge, uncorrected for the cell's charge, and a point charge's Sommerfeld factor at HSE06's harmonic mean mass. That analysis is by our own code. There is no spin–orbit coupling, dispersion term, vibrational entropy or narrowing of the gap by vibrations.", "lab_check": {"result": "This kind missed most of the marks that were set before it was compared with measurements. Only its levels passed. The figures are HSE06's, mostly for Si, Ge and GaN, and no gate oxide or silicon nitride was checked.", "levels": "Passed in HSE06 and DD-r²SCAN, and missed in the other two. 55 of 57 were found, and missed by 0.13 eV on average (10% of the gap), and by up to 0.67. DD-r²SCAN's missed by 0.13, HISS's by 0.18 and r²SCAN's by 0.28. Differences within a host missed by 0.14 eV, which is 90% of their mean size, though those over 0.2 eV had the right sign in 93% of pairs. The only three in oxides (Ga₂O₃ and ZnO) were all about 0.4 eV too shallow (34 to 71% of their depth). HSE06's gaps of GaN and AlN are 8% too narrow, and the other hybrids' 5 to 16% too wide. Oxides' gaps may be further off.", "relaxation_energies": "Missed. 20 were too large by 0.17 eV on average (53% of the measured mean), as an offset and not a factor, and the other hybrids' were larger still. In GaN about 0.07 eV of that comes from how the measured ones are defined. Changes within a host were good to 28%, and those over 0.1 eV had the right sign in 96% of pairs. Ten phonon energies were 37% too low, largely as they leave out the ions beyond the cell.", "light": "Missed. All 16 energies were too low, by 0.45 eV on average (17%; DD-r²SCAN's missed by 12% and HISS's by 11%) and by up to 1.3 in ZnO, though changes over 0.2 eV within a host all had the right sign. Ten widths in GaN were within 11% on average, but their order was unreliable.", "cross_sections": "Missed badly. 30 of 44 got a value. The 16 that release under three times their relaxation energy were off by a median factor of 10, and by up to 10⁵. The other 14 were off by a median factor of about 6,000, and by up to 10¹⁰ or more, nearly all too low, as were all 7 at attractive centres.", "barriers": "Missed. The cross-sections' own had a value for only 11, which missed by 0.02 eV on average, or as much as their size. Of the 16 classical barriers on the curves, 8 were under 0.1 eV, and the rest were 0.12 to 2.3 eV. So a high barrier or a small cross-section here doesn't show that the real capture is slow."}, "known_error": "A random sample, of 69 levels of 25 defects, was repeated in HSE06 in a cell about twice as large, at one k-point. In gaps over 2 eV the levels moved by 0.3% of the gap on average, the relaxation energies by 1.5% of their mean and the barriers by 5% of theirs. In narrower gaps those were 1.3%, 7% and 27%, the last mostly in a few cases. Cross-sections typically moved under twofold, but at worst by over 10⁵ (in Ge). By the later, fuller set of those repeats, about one in nine distances between the minima, and one in seven Huang–Rhys factors, moved by 10% or more. Searching 26 crossings in all coordinates changed their barriers by about 20% of their mean, and lowered 5 by over 0.1 eV. In a small cell, VASP's HSE06 repeated 172 sums of the two relaxation energies to 0.3% of their mean in the wider gaps, and to 0.5% in the narrower. In one more it ended in another electronic state, and was 55% higher. A barrier that rests on an extended curve is rough. Searching 61 defects again, with three times the random moves, found a lower state at 7 of their 183 stable charges (4%).", "definitions": "Q is the mass-weighted distance along the straight line from the higher charge's minimum (x = 0) to the lower's (x = 1). A charge's relaxation energy is its energy at the other's structure above its own minimum. Its phonon energy is from the cell's curvature along Q about that minimum, and its Huang–Rhys factor counts the phonons in its relaxation. A barrier on the curves is the least classical energy at which the two states meet, with the carrier at its band's edge. Tunnelling or a crossing off the line can make a real activation energy far lower, and a repulsive centre's field adds to it. Marcus's is (released − λ)²/4λ, for the mean relaxation energy λ, where the two are within twofold. A capture is inverted if it releases more than the final charge's relaxation energy. Light's energies are vertical ones, between the level and that band's edge. They're given where they lie in the gap and both charges keep the carrier on the defect, and don't show that it glows. A width is at half height, for a Gaussian. It takes one vibration along the line for all those in the cell, and so is narrower than they would give wherever soft and stiff ones both take part. A cross-section is for direct capture by many phonons alone, into one final structure, and is the coefficient over √(3kT/m), with the density-of-states mass. It leaves out capture through excited or hydrogen-like states, other vibrations, Auger capture and light, so a real one can be far larger. The carrier is taken to be in its band, though many oxides trap holes by themselves. A host's atom between the sites, with an empty site beside it, has sometimes just swung aside by about 1 Å, with its bonds whole. A small v is a vacancy.", "notes_with_values_in_HSE06_unless_they_name_another_method": ["Some of these results are doubtful; see the notes after them."], "band_gap_eV": {"HSE06": 7.82, "DD-r²SCAN": 10.58, "HISS": 8.97, "r²SCAN": 6.61}, "level_above_valence_band_eV": {"HSE06": 3.2, "DD-r²SCAN": 5.1, "HISS": 3.86, "r²SCAN": 2.41}, "distance_between_the_minima_u½Å": {"HSE06": 10.92, "DD-r²SCAN": 11.65, "HISS": 11.34, "r²SCAN": 10.83}, "longest_move_of_an_atom_Å": {"HSE06": 0.98, "DD-r²SCAN": 0.98, "HISS": 0.98, "r²SCAN": 0.99}, "part_of_each_relaxation_energy_from_ions_beyond_the_cell_eV": 0.33, "states": [{"charge": 1, "net_spin_μB": 1, "structure_in_HSE06": "One C lies 0.71 Å from a 4-fold site of Si, with 3 O at 1.27 to 1.28 Å. A 2-fold site of O is empty, 2.31 Å from the C.", "relaxation_is_a_rough_one_from_an_extended_curve_in": "r²SCAN", "relaxation_energy_eV": {"HSE06": 3.27, "DD-r²SCAN": 3.88, "HISS": 3.63, "r²SCAN": 2.99}, "phonon_energy_meV": {"HSE06": 21, "DD-r²SCAN": 21, "HISS": 21, "r²SCAN": 21}, "Huang_Rhys_factor": {"HSE06": 140.0, "DD-r²SCAN": 170.0, "HISS": 160.0, "r²SCAN": 130.0}}, {"charge": 0, "net_spin_μB": 0, "structure_in_HSE06": "One C lies on a 4-fold site of Si, with 3 O at 1.40 Å and 1 Si at 2.11 Å.", "relaxation_energy_eV": {"HSE06": 3.11, "DD-r²SCAN": 3.23, "HISS": 3.39, "r²SCAN": 2.97}, "phonon_energy_meV": {"HSE06": 35, "DD-r²SCAN": 35, "HISS": 36, "r²SCAN": 35}, "Huang_Rhys_factor": {"HSE06": 82.0, "DD-r²SCAN": 84.0, "HISS": 87.0, "r²SCAN": 79.0}}], "electron_capture": {"reaction": "C_Si–v_O(+1) + e⁻ → C_Si–v_O(0)", "centre": "attractive", "energy_released_eV": {"HSE06": 4.63, "DD-r²SCAN": 5.48, "HISS": 5.11, "r²SCAN": 4.2}, "barrier_on_the_curves_eV": {"HSE06": "not found, as the level stops moving", "DD-r²SCAN": "not found, as the level stops moving", "HISS": "not found, as the level stops moving", "r²SCAN": "not found, as the level stops moving"}, "Marcus's_barrier_eV": {"HSE06": 0.16, "DD-r²SCAN": 0.26, "HISS": 0.18, "r²SCAN": 0.12}, "emitted_light_eV": {"HSE06": 1.52, "DD-r²SCAN": 2.25, "HISS": 1.72, "r²SCAN": 1.23}, "its_width_at_0_K_eV": {"HSE06": 0.5, "HISS": 0.5, "r²SCAN": 0.51}, "absorbed_light_that_frees_the_carrier_eV": {"DD-r²SCAN": 9.36, "HISS": 8.74}, "no_cross_section": "The curves give none."}, "hole_capture": {"reaction": "C_Si–v_O(0) + h⁺ → C_Si–v_O(+1)", "centre": "neutral", "energy_released_eV": {"HSE06": 3.2, "DD-r²SCAN": 5.1, "HISS": 3.86, "r²SCAN": 2.41}, "barrier_rests_on_an_extended_curve_in": "DD-r²SCAN, HISS and r²SCAN", "barrier_on_the_curves_eV": {"HSE06": 0.0, "HISS": 0.01, "r²SCAN": 0.09}, "Marcus's_barrier_eV": {"HSE06": 0.0, "DD-r²SCAN": 0.17, "HISS": 0.01, "r²SCAN": 0.03}, "emitted_light_eV": {"DD-r²SCAN": 1.22, "HISS": 0.23}, "its_width_at_0_K_eV": {"DD-r²SCAN": 0.63}, "absorbed_light_that_frees_the_carrier_eV": {"HSE06": 6.3, "DD-r²SCAN": 8.33, "HISS": 7.26, "r²SCAN": 5.38}, "doubts_on_the_cross_section": "A value over 1.0e-14 cm² passes what s-wave scattering allows at 300 K, so it only shows that the capture is very fast.", "direct_multiphonon_cross_section_at_300_K_cm²": {"HSE06": 2.8e-14, "DD-r²SCAN": 4.6e-17, "HISS": 2e-14, "r²SCAN": 2.4e-15}, "its_range_among_the_hybrids_in_decades": 2.8, "in_HSE06": {"coupling_eV_per_u½Å": 0.0074, "coupling_taken_at": "C_Si–v_O(+1)", "Sommerfeld_factor_at_300_K": 1.0, "coefficient_at_300_K_cm³_per_s": 1.6e-07, "cross_section_cm²": {"150 K": 4.3e-14, "450 K": 2.1e-14}, "its_activation_energy_near_300_K_eV": -0.02}}, "agreement_between_methods": {"the_level_lies": {"in the gap's lower half": "HSE06, DD-r²SCAN, HISS and r²SCAN"}, "the_electron's_capture_is": {"inverted": "HSE06, DD-r²SCAN, HISS and r²SCAN"}, "the_hole's_capture_is": {"not inverted": "HSE06 and r²SCAN", "inverted": "DD-r²SCAN and HISS"}, "range_of_λ_among_the_hybrids_as_percent_of_its_mean": 11}, "atoms_in_HSE06": {"orbital_that_takes_the_carrier": "By Löwdin's projections at x = 0.44 and one k-point, which can make like atoms differ, it has 46% on Si1 (mostly p), 18% on C1 (mostly p), 6% on O2 (mostly p) and 6% on O1 (mostly p), and 0% on the half of the atoms that is furthest from the defect.", "bonds_and_near_distances_that_change_most_Å_from_+1_to_0": ["Si1–C1 3.723 → 2.106", "O1–C1 1.267 → 1.401", "O2–C1 1.278 → 1.401", "O3–C1 1.280 → 1.399", "Si2–O2 1.730 → 1.625", "Si3–O1 1.706 → 1.624"], "columns": "atom | place at x = 0, in Å from the defect's middle | move to x = 1, in Å | moments at x = 0 and 1, in μB | Bader charges likewise", "nearest_atoms": ["C1 | 0.31 -1.01 0.47 | -0.23 0.74 -0.53 | 0.02 0.00 | 2.48 1.17", "O1 | -0.65 -0.85 1.29 | -0.18 0.09 -0.39 | 0.01 0.00 | -1.42 -1.43", "O2 | 0.12 -1.64 -0.63 | 0.16 0.33 -0.35 | 0.01 0.00 | -1.39 -1.45", "O3 | 1.46 -0.52 0.73 | -0.20 0.58 -0.12 | 0.01 0.00 | -1.40 -1.43", "Si1 | -1.24 1.62 -1.66 | 0.42 -0.43 0.38 | 0.66 0.00 | 2.54 3.15", "O4 | -2.17 2.77 -0.99 | 0.54 -0.52 0.63 | 0.08 0.00 | -1.68 -1.68", "Si2 | 1.20 -2.65 -1.54 | -0.01 0.14 -0.06 | 0.00 0.00 | 3.34 3.35", "Si3 | -2.21 -0.66 1.95 | 0.03 0.09 -0.17 | 0.01 0.00 | 3.35 3.35"]}, "curves_in_HSE06": {"columns": "x | Q in u½Å | the cell's energy in eV above its own minimum, of C_Si–v_O(+1) | of C_Si–v_O(0). Brackets mark a point that the curve leaves out, as one charge's electrons are changing their state there or before it, and a dash one that wasn't obtained.", "points": ["-0.57 | -6.20 | 2.618 | –", "-0.43 | -4.69 | 1.419 | (4.318)", "-0.29 | -3.19 | 0.621 | (3.569)", "-0.16 | -1.71 | 0.168 | (3.118)", "0.00 | 0.00 | 0.000 | 2.775", "0.11 | 1.21 | 0.073 | 2.524", "0.22 | 2.43 | 0.268 | 2.275", "0.33 | 3.64 | 0.542 | 1.999", "0.44 | 4.85 | 0.851 | 1.675", "0.56 | 6.07 | 1.168 | 1.302", "0.67 | 7.28 | 1.500 | 0.893", "0.78 | 8.50 | 1.877 | 0.486", "0.89 | 9.71 | 2.346 | 0.150", "1.00 | 10.92 | 2.938 | 0.000", "1.11 | 12.17 | (3.596) | 0.246", "1.17 | 12.80 | – | 0.637", "1.24 | 13.55 | – | 1.455", "1.30 | 14.22 | – | 2.667"]}, "host_crystal": {"primitive_cell_Å": ["4.9192 0.0000 0.0000", "-2.4596 4.2602 0.0000", "0.0000 0.0000 5.4160"], "supercell_matrix": [[-2, 1, 0], [-2, -3, 0], [2, 1, 2]], "nearest_image_Å": 13, "means_over_directions_in_r²SCAN": {"optical_permittivity": 2.4, "static_permittivity": 4.5, "mean_longitudinal_optical_phonon_meV": 124}, "masses_of_one_band_and_valley_in_HSE06": {"electron": {"density_of_states": 0.49, "harmonic_mean": 0.49}, "hole": {"density_of_states": 4.2, "harmonic_mean": 3.0}}}, "notes_on_the_results": {"notes_with_values_in_HSE06_unless_they_name_another_method": ["This C_Si–v_O(+1) lies 0.10 eV above the lowest that was found at that charge, and so is metastable. The level between the two charges' lowest states is at 3.29 eV from the valence band's edge.", "C_Si–v_O(+1) is never the lowest charge (a negative U), by at least 0.49 eV: +2 and 0 are equal at 3.79 eV from the valence band's edge.", "In HSE06, DD-r²SCAN, HISS and r²SCAN the level stops moving along the line before it reaches the conduction band. An excited state, which an extended curve may follow, or other motions could still take it there, so this doesn't show that electrons are captured slowly.", "In HSE06, DD-r²SCAN, HISS and r²SCAN an atom moves by over 0.6 Å, so one straight vibration describes the change only roughly.", "A level that involves a strongly relaxed state can depend on the cell. "]}, "run_times": ["HSE06 relaxation and search for lower electronic states in our DFT code, 4 runs (143 atoms): 16 to 31 s each on one H100.", "HSE06 in our DFT code: both charges' relaxations, the points of both curves, and the searches for lower electronic states (143 atoms): 166 s on one H100.", "HSE06 relaxation of the perfect supercell, and band edges in the primitive cell, in our DFT code (144 atoms): 15 s on one H200.", "HSE06 electron–phonon couplings with the band edges in our DFT code (143 atoms): 102 s on one H100.", "DD-r²SCAN in our DFT code: both charges' relaxations, the points of both curves, and the searches for lower electronic states (143 atoms): 237 s on one H100.", "DD-r²SCAN relaxation of the perfect supercell, and band edges in the primitive cell, in our DFT code (144 atoms): 14 s on one H200.", "HISS in our DFT code: both charges' relaxations, the points of both curves, and the searches for lower electronic states (143 atoms): 190 s on one H100.", "HISS relaxation of the perfect supercell, and band edges in the primitive cell, in our DFT code (144 atoms): 24 s on one H200.", "r²SCAN in our DFT code: both charges' relaxations, the points of both curves, and the searches for lower electronic states (143 atoms): 649 s on 32 vCPUs (AMD EPYC 9755).", "r²SCAN relaxation of the perfect supercell, and band edges in the primitive cell, in our DFT code (144 atoms): 10 s on 32 vCPUs (AMD EPYC)."]}